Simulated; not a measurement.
{"material": "amorphous Y₆₇Hf₂₆Zr₇ oxynitride with 44% N", "family": "amorphous high-κ oxides", "design": {"base": "Y", "second": "Hf", "second_percent": 26, "third": "Zr", "third_percent": 7, "fourth": null, "fourth_percent": 0, "nitrogen": 44}, "nominal_atomic_percent": {"Hf": 10.99, "N": 25.39, "O": 32.32, "Y": 28.33, "Zr": 2.96}, "method": "One cell of this glass, which learned potentials quenched from the melt and DFT then relaxed. One cell's values scatter about the glass's. Springs kept the hot anions from pairing. So fast a quench leaves more disorder than a real glass has, and the composition may really crystallise or unmix. VASP then calculated the cells in r²SCAN+rVV10 at one k-point, without spin. A cell counts as relaxed if no force is over 0.15 eV/Å. A learned potential proposes how the ions follow a strain or a field, and directions in which it slides are pinned. That can leave one cell's modulus a fifth too high. The moduli are Voigt's averages, an upper bound. Neighbours are counted within 1.32 times the cation's usual distance to its three nearest anions, and their means are over the cations. The mean bond length averages each kind of bond's median. The formation energy is from the elements' crystals and molecules, whose runs had their own cutoff and k-meshes, with no correction. The electrons' responses are plain r²SCAN's. The spectrum is of independent electrons on a finer mesh, with the empty bands raised by HSE06's shift. Tauc's line is fitted where α is 30,000 to 200,000 per cm, and no gap is given where it ends well below the cells' lowest transitions. The index is at 633 nm, from ε∞ in a finite field, with that spectrum's dispersion.", "check_against_measurements": {"summary": "Against measurements on dense films and bulk glasses of oxides and oxynitrides, this method's mean error, and its root-mean-square error in a change, were: density 1% low and 5% (45 cases); Young's modulus 18% low and 21% (29 cases); index 1% high and 3% (34 cases); dielectric constant κ 3% low and 37% (76 cases); Tauc gap 13% low and 23% (31 cases, and 1 with no value). Over amorphous materials of all sorts, they were 1% high and 2% for 50 bond lengths, and 1% high and 13% for 53 coordination numbers. No formation energy or thermal conductivity was compared.", "properties": {"density": {"bar": "met", "least_change_taken_as_resolved": "12%"}, "Young's modulus": {"bar": "missed, with an error in a change of 21% (23% among films), against a bar of 11% and 64% for predicting no change", "least_change_taken_as_resolved": "26%"}, "refractive index": {"bar": "missed, with an error in a change of 4.1% among films, against a bar of 3.5% and 19% for predicting no change", "least_change_taken_as_resolved": "7%"}, "dielectric constant κ": {"bar": "missed, with an error in a change of 37% (45% among films), against a bar of 15% and 90% for predicting no change", "least_change_taken_as_resolved": "57%"}, "Tauc gap": {"bar": "missed, with an error in a change of 23%, against a bar of 9% and 39% for predicting no change", "least_change_taken_as_resolved": "26%"}, "mean bond length": {"bar": "missed, with an error in a change of 2.7% among films, against a bar of 2% and 22% for predicting no change", "least_change_taken_as_resolved": "4%"}, "mean coordination number": {"bar": "missed, with an error in a change of 13% (15% among films), against a bar of 10% and 69% for predicting no change", "least_change_taken_as_resolved": "17%"}}}, "atoms_in_the_cell": {"Hf": 11, "N": 25, "O": 31, "Y": 27, "Zr": 3}, "density_g_per_cm3": 6.236, "youngs_modulus_gpa": 101.231, "mean_coordination": 5.439, "mean_bond_length_angstrom": 2.236, "formation_energy_ev_per_atom": -2.818, "bulk_modulus_gpa": 94.715, "shear_modulus_gpa": 38.291, "failures": [], "structure_from_the_learned_potential": {"cubic_cell_side_angstrom": 11.318, "positions_angstrom": {"Hf": [[4.145, 2.467, 3.441], [1.542, 6.977, 10.969], [2.391, 7.632, 7.978], [4.701, 1.687, 9.192], [2.338, 10.355, 6.433], [6.673, 8.892, 2.305], [8.009, 0.485, 7.207], [6.146, 11.315, 4.229], [10.521, 0.37, 10.825], [7.655, 1.788, 9.984], [10.6, 0.081, 4.969]], "N": [[6.706, 2.025, 7.907], [8.297, 4.587, 3.172], [2.875, 6.805, 3.611], [1.116, 9.017, 7.114], [2.407, 8.487, 9.878], [0.075, 10.971, 9.187], [0.936, 0.59, 5.99], [7.976, 10.055, 3.469], [5.887, 2.73, 10.712], [9.103, 3.11, 9.122], [0.992, 3.509, 7.483], [0.954, 6.107, 9.193], [5.706, 7.254, 2.996], [8.66, 0.076, 9.081], [5.03, 10.087, 3.206], [10.169, 1.557, 3.655], [8.873, 1.941, 0.354], [2.935, 1.391, 2.212], [3.458, 0.137, 7.936], [3.987, 8.526, 6.872], [5.095, 4.249, 2.876], [3.423, 6.508, 0.338], [2.662, 3.184, 4.586], [4.814, 1.353, 5.036], [3.903, 3.182, 8.061]], "O": [[0.796, 11.313, 0.69], [5.956, 0.034, 9.837], [9.284, 10.514, 0.645], [5.945, 8.404, 9.292], [9.356, 4.646, 6.709], [2.431, 9.596, 4.538], [10.018, 7.484, 3.645], [3.761, 6.013, 8.55], [11.278, 9.983, 3.6], [4.931, 5.312, 5.922], [2.815, 3.954, 10.61], [0.093, 7.378, 1.009], [6.219, 5.662, 0.412], [0.401, 3.73, 1.449], [8.953, 8.209, 9.453], [10.267, 7.603, 6.41], [11.103, 4.51, 4.225], [8.123, 8.09, 0.987], [6.631, 10.612, 6.24], [0.293, 2.119, 10.259], [3.424, 1.102, 10.647], [6.912, 7.312, 5.774], [7.236, 3.802, 5.755], [6.044, 9.729, 0.599], [1.58, 6.44, 6.362], [9.069, 5.219, 0.487], [6.475, 1.305, 2.548], [9.422, 1.604, 6.37], [6.813, 5.44, 8.836], [3.341, 10.063, 0.69], [9.4, 10.281, 6.313]], "Y": [[2.517, 2.079, 6.519], [7.694, 9.743, 10.398], [2.176, 10.616, 2.454], [7.036, 3.853, 1.466], [4.933, 0.33, 0.873], [10.205, 3.602, 11.03], [10.947, 1.816, 8.052], [0.775, 2.791, 3.405], [0.711, 7.99, 4.886], [8.62, 8.471, 5.194], [10.198, 5.558, 2.477], [4.908, 4.816, 10.282], [6.623, 5.534, 4.345], [8.648, 0.719, 2.227], [9.237, 3.407, 4.829], [5.242, 10.087, 7.898], [10.368, 9.29, 8.105], [2.899, 5.266, 5.154], [4.404, 8.394, 10.992], [5.365, 3.054, 6.318], [7.955, 6.583, 10.661], [1.951, 2.344, 0.399], [4.296, 8.36, 4.51], [10.08, 8.869, 1.912], [11.071, 5.678, 7.265], [2.131, 10.702, 9.979], [5.598, 6.822, 7.476]], "Zr": [[7.878, 3.983, 7.82], [4.231, 6.055, 2.197], [2.294, 4.437, 8.759]]}}, "structure_relaxed_by_dft": {"cubic_cell_side_angstrom": 11.345, "positions_angstrom": {"Hf": [[4.11, 2.41, 3.57], [1.659, 7.252, 10.888], [2.401, 7.634, 7.823], [4.747, 1.616, 9.245], [2.282, 10.4, 6.232], [6.619, 8.968, 2.211], [7.917, 0.477, 7.464], [6.231, 11.311, 4.266], [10.549, 0.297, 10.732], [7.696, 2.009, 10.17], [10.52, 0.018, 5.166]], "N": [[6.906, 2.32, 7.971], [8.303, 4.45, 3.156], [2.735, 6.758, 3.437], [1.094, 9.025, 6.908], [2.654, 8.549, 9.695], [0.083, 10.658, 9.309], [1.009, 0.65, 5.687], [7.912, 10.005, 3.432], [5.778, 2.551, 10.851], [8.932, 3.631, 9.603], [1.049, 3.555, 7.688], [1.006, 6.334, 9.074], [5.595, 7.277, 2.769], [8.827, 0.403, 9.311], [5.059, 10.139, 3.199], [10.052, 1.443, 3.807], [8.659, 2.122, 0.621], [2.945, 1.276, 2.299], [3.332, 0.101, 7.866], [3.963, 8.522, 6.641], [4.953, 4.228, 2.926], [3.516, 6.564, 0.16], [2.686, 3.107, 4.779], [5.078, 1.477, 5.113], [3.984, 3.199, 8.186]], "O": [[0.825, 0.193, 0.656], [6.201, 0.053, 9.193], [9.364, 10.505, 0.635], [5.937, 8.532, 9.17], [9.668, 4.051, 7.024], [2.324, 9.563, 4.336], [10.067, 7.356, 3.552], [3.786, 6.053, 8.408], [10.954, 9.865, 3.783], [4.907, 5.426, 5.789], [2.763, 3.96, 10.73], [0.708, 8.421, 0.953], [6.513, 5.33, 0.356], [0.423, 3.497, 1.753], [8.937, 8.159, 9.483], [10.242, 7.436, 6.357], [11.074, 4.291, 4.568], [8.012, 8.123, 0.847], [6.673, 10.677, 6.263], [0.065, 2.18, 10.334], [3.441, 1.051, 10.667], [6.941, 7.379, 5.608], [7.299, 4.223, 5.892], [6.105, 9.976, 0.499], [1.604, 6.437, 6.222], [9.939, 5.802, 0.595], [6.485, 1.277, 2.595], [9.38, 1.43, 6.493], [6.71, 5.589, 8.841], [3.355, 10.026, 0.629], [9.346, 10.18, 6.542]], "Y": [[2.454, 2.082, 6.762], [7.724, 9.763, 10.327], [1.925, 10.389, 2.191], [6.854, 3.509, 1.635], [4.79, 0.354, 1.097], [10.204, 3.636, 0.122], [10.609, 2.354, 8.212], [0.777, 2.497, 3.71], [0.687, 7.984, 4.769], [8.694, 8.514, 5.149], [10.281, 5.346, 2.777], [5.019, 4.774, 10.282], [6.613, 5.613, 4.227], [8.714, 0.598, 2.246], [9.123, 3.253, 4.958], [5.134, 10.083, 7.734], [10.474, 9.041, 8.105], [2.899, 5.245, 5.034], [4.542, 8.465, 10.915], [5.41, 3.235, 6.38], [8.217, 6.433, 10.765], [1.901, 2.259, 0.482], [4.199, 8.365, 4.334], [10.043, 8.702, 1.779], [11.184, 5.558, 7.09], [2.165, 10.7, 9.92], [5.611, 6.9, 7.358]], "Zr": [[7.869, 4.169, 7.951], [4.109, 6.028, 2.097], [2.341, 4.551, 8.895]]}}, "run_times": ["melt and quench on the learned potential PET-MAD-S 1.6 (with VASP's single points, to correct its pressure), 6 runs (97 to 104 atoms): 6,343 to 9,813 s each on 4 vCPUs (AMD EPYC).", "r²SCAN+rVV10 relaxation in VASP, 6 runs (97 to 104 atoms): 430 to 2,096 s each on 16 vCPUs (AMD EPYC, Intel Xeon).", "r²SCAN response to a field in VASP, 4 runs (97 to 104 atoms): 2,278 to 3,383 s each on 16 vCPUs (AMD EPYC).", "r²SCAN+rVV10 force constants in VASP, 4 runs (97 to 104 atoms): 646 to 1,517 s each on 16 vCPUs (AMD EPYC, Intel Xeon).", "r²SCAN+rVV10 elastic constants in VASP, 6 runs (97 to 104 atoms): 936 to 1,872 s each on 16 vCPUs (AMD EPYC, Intel Xeon).", "HSE06 levels in VASP, 4 runs (97 to 104 atoms): 364 to 566 s each on 16 vCPUs (AMD EPYC, Intel Xeon).", "r²SCAN optical spectrum in VASP, 4 runs (97 to 104 atoms): 714 to 1,398 s each on 16 vCPUs (AMD EPYC, Intel Xeon)."]}